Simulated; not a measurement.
{"formula": "YCrF7", "space_group": "P2_1/c", "property": "magnetic ground state among collinear orders", "method": {"name": "r²SCAN+U (U = 1 eV on Cr)", "program": "dft", "known_error": "On oxides and halides with a U in our tests, it told rightly whether a magnet has a net moment or is an antiferromagnet in 158 of 184, missed measured ordered moments by 0.3 μB on average, and gave an order to 10 of 11 that really have none. Its competing phases and elements may have used any of our builds. Put on one zero, their energies agreed within 0.13 meV per atom in nine of ten, but about one magnetic run in fifty ended in another state."}, "notes": ["The moments are spins alone, and a site's is that within a sphere whose radius is about 0.4 of its atom's shortest bond.", "A label such as F4 counts that element's sites, in the structure's order.", "In our tests on five chlorides and bromides, the gap in r²SCAN with a U was up to 1.5 eV too narrow. We have tested no fluoride, whose gap may be several eV too narrow."], "caution": "Some of these results are doubtful; see the notes after them.", "values": {"magnetic_order": "ferromagnetic", "kind_of_order_is_decided_in_this_method": false, "net_moment_μB_per_formula_unit": 2.0, "magnetisation_T": 0.19, "site_moments_μB": {"Cr": 1.62, "F4": 0.03, "F5": 0.03}, "list_of_orders": [{"order": "parallel spins", "energy_meV_per_magnetic_atom": 0}, {"order": "spins opposed in none of the Cr–Cr pairs at 5.11 Å, half at 5.18 Å and none at 5.31 Å", "energy_meV_per_magnetic_atom": 0.0}, {"order": "spins opposed in all of the Cr–Cr pairs at 5.11 Å, all at 5.18 Å and none at 5.31 Å", "energy_meV_per_magnetic_atom": 0.2}, {"order": "spins opposed in none of the Cr–Cr pairs at 5.11 Å, all at 5.18 Å and half at 5.31 Å", "energy_meV_per_magnetic_atom": 0.3}]}, "structure": {"cell": {"a": 8.657, "b": 5.402, "c": 11.533, "beta": 117.31}, "sites": [["Y", "4e", 0.1904, 0.2336, 0.2652], ["Cr", "4e", 0.2744, 0.7431, 0.0435], ["F", "4e", 0.0293, 0.597, 0.7255], ["F", "4e", 0.0414, 0.7405, 0.9534], ["F", "4e", 0.2569, 0.5538, 0.168], ["F", "4e", 0.2704, 0.0248, 0.1347], ["F", "4e", 0.2843, 0.0448, 0.4573], ["F", "4e", 0.2918, 0.5673, 0.4218], ["F", "4e", 0.4916, 0.2364, 0.3617]], "relaxed_in": "r²SCAN+U (U = 1 eV on Cr)", "starting_structure": "a guess, made by putting other elements into another crystal's structure, and relaxing or resizing it with learned potentials"}, "ground_state": {"method": "r²SCAN+U", "program": "dft", "energy_above_hull_meV_per_atom": 0}, "notes_on_the_results": {"notes": ["By their coarse meshes of k-points, the list's energies can be several meV off.", "The lowest orders that were compared lie within 1 meV per magnetic atom of each other, so in this method the crystal would order only below about 10 K, if at all, unless other pairs of spins couple more strongly.", "The magnetic order is undecided, since the lowest states are too close to rank with confidence. One of them has opposed spins and no net moment, and the values are for another.", "This is the lowest state found from 15 collinear starts. The list's distances and energies, per Cr, are from rougher runs with fewer k-points, on the structure relaxed from parallel spins. The gap depends on the order: in r²SCAN+U and on the same k-points, another state, with opposed spins and no net moment, has a gap that is 0.17 eV wider. The list leaves out further states, from +0.3 up.", "The electrons with a U may settle in several states, and this is the lowest that a search found in this cell."]}}